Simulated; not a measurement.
{"formula": "CuInO2", "space_group": "R-3m", "property": "core-level binding energy in X-ray photoemission", "of": {"line": "Cu 2p3/2"}, "method": {"name": "HSE06 without the valence electrons' spin–orbit coupling, with a core electron taken out of one atom in a supercell of 64 atoms, and the valence electrons relaxed (ΔSCF)", "program": "dft", "known_error": "In our tests without moments, this calculation in HSE06 put 15 measured lines of elements past Ti too low by 0.4 to 2.8 eV, so only differences between one element's crystals should be set against measurements."}, "notes": ["The hole leaves the supercell charged. The DFT code adds 0.43 eV for its periodic images, with the electrons' permittivity of 4.4 to 5.3 that it gives in r²SCAN.", "Counted from the valence band's top, an energy tells as much of that top as of the atom's charge, and a spectrum that is counted from the Fermi level would lie higher.", "The energies are the calculation's own, with no measured line to set their scale. In the supercell, the DFT code's search for a lower state of the electrons was off. Satellites, vibrations and surfaces are left out.", "The remaining notes are on the crystal's structure and ground state.", "r²SCAN binds monovalent Cu in oxides too weakly against divalent Cu and the metal, by about 0.1 eV for each Cu atom in our test against measurement. So it makes Cu₂O unstable against CuO and Cu, though the real one is stable.", "r²SCAN puts Cu's and Ag's filled d levels too high, so such a compound's gap is typically 0.8 to 1.5 eV too narrow, and can close."], "structure": {"cell": {"a": 3.307, "c": 17.317}, "sites": [["Cu", "3a", 0, 0, 0], ["In", "3b", 0, 0, 0.5], ["O", "6c", 0, 0, 0.1056]], "relaxed_in": "r²SCAN", "starting_structure": "a measured one from the Crystallography Open Database"}, "values": {"binding_energy_from_the_valence_band_top_eV": 929.37, "counted_from": "the valence band's top"}, "ground_state": {"method": "r²SCAN", "program": "dft", "energy_above_hull_meV_per_atom": 21, "magnetic_order": "none"}, "notes_on_the_results": {"notes": ["The same calculation in plain r²SCAN gives 935.32 eV. Part of that difference is the core's own, and alike in all of the element's crystals."]}, "run_times": {"this_property": ["HSE06 single point (4 atoms, 432 k-points): 19 s on 16 vCPUs (AMD EPYC).", "r²SCAN DFPT permittivity and Born charges with their ground state (4 atoms, 578 k-points): 55 s on 4 vCPUs (AMD EPYC).", "pydefect, image-charge correction: 1 s on 4 vCPUs (AMD EPYC).", "HSE06 ΔSCF core-level binding energy from a ground state and a spin-polarised core-hole run (64 atoms, 3×3×3 k-mesh): 26 min on 32 vCPUs (AMD EPYC).", "r²SCAN single point (4 atoms, 432 k-points): 2 s on 4 vCPUs (AMD EPYC).", "r²SCAN ΔSCF core-level binding energy from a ground state and a spin-polarised core-hole run (64 atoms, 3×3×3 k-mesh): 95 s on 16 vCPUs (AMD EPYC).", "Together these used 14 vCPU-hours."]}}